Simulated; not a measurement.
{"step": "C2H4* → 2 CH2*", "face": "ZrSi₂(021)", "about": "Part of a network of reactions for the thermal atomic layer deposition of ZrSi2 on itself. The slab was cut from the crystal at rev-vdW-DF2's lattice (a = 3.698, b = 14.789, c = 3.674 Å), and is 8.9 Å thick, with its lowest 56% of atoms held and Si outermost. In rev-vdW-DF2 it had the lowest surface energy, by only 2.8%, of 36 endings of 9 low-index faces that aren't polar, each in its smallest cell, at chemical potentials midway between those of the film's equilibria with its two neighbouring solids. In rev-vdW-DF2's tests of this slab with Cl, CO and an adatom, a finer k-mesh than the energies' moved an energy of adsorption by up to 0.02 eV (1.3%), a wider cell (where the site was the same) by 0.03 eV (2.3%), and more held layers by 0.10 eV (7.1%), where the percentages are of those energies' mean size. By rev-vdW-DF2's static energies this ending would take up more Si even at the film's Si-poor limit, so a lone fragment here binds to a face that would probably be partly covered.", "method": "Plane-wave PAW DFT in our DFT code. rev-vdW-DF2 made the structures and vibrations, from starts that learned potentials proposed, and r²SCAN+rVV10, optB88-vdW and RPBE are single points on those structures. optB88-vdW is close kin to rev-vdW-DF2, so their agreement shows little, and RPBE has no dispersion, so it binds large fragments too weakly. A star marks what is adsorbed. Each fragment is alone in its cell on a clean face, where a film that grows is crowded and rough. Energies are electronic, with no zero-point energy unless they say so. The slab is Zr18Si36, with its lowest 30 atoms held, in a cell of 0.92 nm² by 25 Å, with a dipole correction. Its k-mesh is 2×2 shifted for structures and 3×3 for energies, which are extrapolated from a Gaussian smearing of 0.2 eV. Each energy had a search for lower electronic states. rev-vdW-DF2's also tested for a magnet, and the other methods have spin only where it found one. Wavenumbers are with the slab held still, so by the reduced mass the stretch of a bond to one of its atoms is too low, by up to about half where that atom is much the lighter. Reactants and products are each at their lowest found, and apart, from runs that aren't among those timed here. Free molecules and solids were relaxed in rev-vdW-DF2 too, in cells and meshes of their own, and each method has one cutoff for them and the slab. Atoms count as bonded within 1.22 times the sum of their covalent radii plus 0.1 Å, and hollows of different stacking aren't told apart.", "search": "The learned potential PET-MAD began 18 scans and 40 guesses with the bonds half made, and refined the lowest, which it also tried at 24 other places. Another learned potential climbed from 32 copies of the lowest tops. DFT tried 1 of the lowest paths, and a lower one may exist. Moves between sites and conformers are taken to be faster than the step. One calculator jumped between all these structures, which is the likely cause of any warning on its trajectory's energy.", "known_errors": ["Against 15 barriers of small molecules on Ru, Rh, Ir and NiAl, derived from measurements (three are those of functionals that match molecular beams, one of them RPBE), the mean absolute error was 0.41 eV (46% of the mean size) in rev-vdW-DF2, 0.50 (55%) in r²SCAN+rVV10, 0.35 (39%) in optB88-vdW and 0.16 (18%) in RPBE. On average rev-vdW-DF2 put the 7 from the gas 0.56 eV (77%) too low, the 5 splittings on the surface 0.29 eV (31%) too low and the 3 recombinations 0.28 eV (22%) too high. In rev-vdW-DF2, 29 differences between them of over 0.2 eV (0.87 on average) were 58% off, and 86% had the right sign. So rev-vdW-DF2 missed our pass mark (0.2 eV and 25%, with differences under 50% off and 85% right in sign). RPBE met it. Trends between faces are barely tested. No measured case had a halogen, a precursor or a large ligand, or was on Mo or a silicide.", "A random 162 steps were searched again on PET-MAD alone, about three times as hard and from another seed. In rev-vdW-DF2 its top was over 0.1 eV lower (about 14% of a typical barrier) in 24, and that much higher in 11. Only 10 of the lower ones were converged saddles that lead to the products, and those were at most 0.5 eV lower.", "As a test of the program alone, VASP made r²SCAN+rVV10 single points on the same structures for 1099 steps of smaller fragments without spin. Its barriers differed from our DFT code's by a mean 0.004 eV (0.6% of their mean size), and by at most 0.03."], "outcome": "The top is a saddle that was converged on DFT's forces, with a negative curvature along its mode. DFT relaxations from its two sides gave the structures before and after it. Those could stop at 0.05 eV/Å, so either may be a shelf and no true minimum.", "top_above_the_reactants_eV": {"rev-vdW-DF2": 0.7, "r²SCAN+rVV10": 0.77, "optB88-vdW": 0.7, "RPBE": 0.82, "range": "0.12 eV, 16% of their mean size (0.07 eV without RPBE)"}, "top_above_the_free_molecule_eV": {"rev-vdW-DF2": -0.55, "r²SCAN+rVV10": -0.68, "optB88-vdW": -0.48, "RPBE": 0.29, "range": "0.97 eV, 194% of their mean size (0.20 eV without RPBE)", "signs": "differ, but only by RPBE's"}, "reaction_energy_eV": {"rev-vdW-DF2": -0.09, "r²SCAN+rVV10": -0.14, "optB88-vdW": -0.16, "RPBE": -0.08, "range": "0.08 eV, 68% of their mean size (0.07 eV without RPBE)", "signs": "agree"}, "rates": {"about": "By transition-state theory, at kT/h over the highest in free energy of the top and the two sides, with no tunnelling, diffusion or count of equivalent paths. Where two fragments meet, a constant is per site, and is to be multiplied by both coverages. The adsorbate's atoms vibrate harmonically on a rigid slab, with imaginary modes and those under 50 cm⁻¹ raised to that, which understates the entropy of what is loosely bound.", "°C": [200, 300, 400], "forward": {"rev-vdW-DF2_zero_point_change_to_the_top_eV": -0.07, "rev-vdW-DF2_prefactor_over_the_top_at_300_°C_per_s": "6.6e+12", "log10_rate_constant_per_s": {"rev-vdW-DF2": [6.1, 7.3, 8.2], "r²SCAN+rVV10": [5.3, 6.7, 7.6], "optB88-vdW": [6.1, 7.3, 8.2], "RPBE": [4.8, 6.3, 7.3], "range": [1.3, 1.0, 0.9], "range_without_RPBE": [0.8, 0.6, 0.6]}}, "backward": {"rev-vdW-DF2_zero_point_change_to_the_top_eV": 0.03, "rev-vdW-DF2_prefactor_over_the_top_at_300_°C_per_s": "2.6e+12", "log10_rate_constant_per_s": {"rev-vdW-DF2": [3.7, 5.2, 6.3], "r²SCAN+rVV10": [2.4, 4.1, 5.3], "optB88-vdW": [2.9, 4.5, 5.7], "RPBE": [2.5, 4.2, 5.4], "range": [1.3, 1.1, 1.0], "range_without_RPBE": [1.3, 1.1, 1.0]}}, "from_the_gas": {"about": "Of an ideal gas that is trapped at every collision, and then either leaves or takes this step, on 15 sites a nm².", "collisions_per_site_and_s_at_10_Pa": [15000.0, 14000.0, 13000.0], "log10_chance_per_collision": {"rev-vdW-DF2": [0.0, 0.0, -0.2], "r²SCAN+rVV10": [0.0, 0.0, 0.0], "optB88-vdW": [0.0, -0.2, -0.4], "RPBE": [-7.0, -6.4, -6.0], "range": [7.0, 6.4, 6.0], "range_without_RPBE": [0.0, 0.2, 0.4]}}}, "in_rev-vdW-DF2": {"apart": {"C2H4*": "C to 1 Si (×2)", "CH2*": "C to 1 Si and 1 Zr"}, "along_the_path": {"before": {"eV_against_the_top_on_the_structures_mesh": -0.28, "parting_C1–C4_Å": 1.6, "bonded": "C to 1 Si and 1 Zr (×2); H to 1 Zr"}, "top": {"eV_against_the_top_on_the_structures_mesh": 0.0, "parting_C1–C4_Å": 2.06, "bonded": "C to 1 Si and 2 Zr; H to 1 Zr; C to 1 Si and 1 Zr"}, "after": {"eV_against_the_top_on_the_structures_mesh": -0.41, "parting_C1–C4_Å": 3.06, "bonded": "C to 1 Si and 2 Zr; C to 1 Si and 1 Zr"}}, "at_the_top": {"bonds_to_the_slab_Å": {"C1–Si(s)": [1.96], "C1–Zr(s)": [2.44, 2.79], "H2–Zr(s)": [2.28], "C4–Si(s)": [1.91], "C4–Zr(s)": [2.47]}, "own_bonds_Å": {"C1–H2": 1.13, "C1–H3": 1.1, "C4–H5": 1.1, "C4–H6": 1.09}, "bader_charge_e": -1.57, "bader_charges_e": {"C1": -0.88, "H2": -0.02, "H3": 0.07, "C4": -0.85, "H5": 0.05, "H6": 0.06}, "work_function_eV": {"clean": 4.95, "with_it": 4.33}, "d_band_centre_of_the_bonded_atoms_when_clean_eV": 1.3, "largest_move_of_a_slab_atom_Å": 0.14, "wavenumbers_cm-1": "373i 182 237 307 420 518 562 622 860 929 990 1020 1311 1392 2623 2971 2988 3053", "structure_Å": "C1 0.00 0.00 0.77; H2 1.07 0.36 0.79; H3 -0.30 0.00 1.83; C4 0.61 -1.96 0.88; H5 -0.19 -2.48 1.42; H6 1.37 -1.60 1.59; Zr(s) -0.75 -1.38 -1.10; Zr(s) 1.30 1.64 -1.07; Si(s) -1.38 1.17 0.02; Si(s) 1.51 -2.90 -0.51"}}, "notes": ["No barrier was sought between the gas and its adsorbed state."], "run_times": ["a search for a fragment's poses with the learned potential PET-MAD (60 atoms): 121 s on 16 vCPUs (Intel Xeon).", "a search for a step's saddles with the learned potential PET-MAD (60 atoms): 599 s on 16 vCPUs (Intel Xeon).", "rev-vdW-DF2 search for a saddle and its ends in our DFT code, with the learned potential PET-MAD choosing the steps (60 atoms): 225 s on 16 vCPUs (AMD EPYC).", "rev-vdW-DF2 relaxation of a slab in our DFT code (54 atoms): 18 s on 16 vCPUs (AMD EPYC).", "rev-vdW-DF2 single point on a slab in our DFT code, with a search for lower electronic states, 3 runs (54 to 60 atoms): 11 to 132 s each on 16 vCPUs (AMD EPYC).", "r²SCAN+rVV10 single point on a slab in our DFT code, with a search for lower electronic states, 2 runs (54 to 60 atoms): 87 to 105 s each on 16 vCPUs (AMD EPYC, Intel Xeon).", "optB88-vdW single point on a slab in our DFT code, with a search for lower electronic states, 2 runs (54 to 60 atoms): 32 to 50 s each on 16 vCPUs (AMD EPYC, Intel Xeon).", "RPBE single point on a slab in our DFT code, with a search for lower electronic states, 2 runs (54 to 60 atoms): 16 to 42 s each on 16 vCPUs (AMD EPYC, Intel Xeon).", "searches for saddles and their ends with a learned potential, and not DFT (60 atoms): 16 s on one shared H100.", "rev-vdW-DF2 force constants of an adsorbate by finite differences in our DFT code (60 atoms): 553 s on 16 vCPUs (Intel Xeon)."]}